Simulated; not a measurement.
{"formula": "Ba2RuO5", "space_group": "P4/mmm", "property": "plasma frequency and Fermi velocity", "method": {"name": "r²SCAN", "program": "The DFT code and BoltzTraP2 26.3.1", "known_error": "In our tests on 28 metals, its plasma frequencies missed the measured ones by 13% in the median and were mostly too high, most of all in the magnets Fe and FeSn, at 1.7 and 2.6 times the measured."}, "notes": ["BoltzTraP2 interpolated the bands from 195 irreducible k-points. The sums over the Fermi surface are at 300 K, without spin–orbit coupling. The plasma frequency is Drude's, unscreened. All electrons are taken to have one mean free path λ, which isn't calculated. Correlations that make electrons heavier are left out.", "These are the figures of the magnetic order that is given, and can change much with that order.", "The remaining notes are on the crystal's structure and ground state.", "Without a U, r²SCAN can turn an insulating oxide or halide with moments into a metal.", "r²SCAN can give a metal moments that are too large, or that the real one lacks, and can choose the wrong order."], "caution": "Some of these results are doubtful; see the notes after them.", "structure": {"cell": {"a": 5.884, "c": 3.845}, "sites": [["Ba", "2e", 0, 0.5, 0.5], ["Ru", "1a", 0, 0, 0], ["O", "1b", 0, 0, 0.5], ["O", "4j", 0.2277, 0.2277, 0]], "relaxed_in": "r²SCAN", "starting_structure": "a calculated one from the Open Quantum Materials Database"}, "values": {"plasma_frequency_eV": 0.48, "rms_fermi_velocity_1e5_m_per_s": 1.2, "resistivity_times_mean_free_path_1e-16_ohm_m2": 274, "lowest_plasma_frequency_eV": 0.48, "highest_plasma_frequency_eV": 0.49, "resistivity_times_mean_free_path_along_best_axis_1e-16_ohm_m2": 257, "resistivity_times_mean_free_path_along_worst_axis_1e-16_ohm_m2": 283}, "ground_state": {"method": "r²SCAN", "program": "dft", "energy_above_hull_meV_per_atom": 72, "magnetic_order": "antiferromagnetic"}, "notes_on_the_results": {"notes": ["The plasma frequency is 0.49 eV in the ab plane and 0.48 along c, with a root mean square of 0.48. On their own k-mesh, these sums have 0.10 states per eV and atom at the Fermi level.", "The resistivity times λ is 283 × 10⁻¹⁶ Ω m² in the ab plane and 257 along c, with a harmonic mean of 274.", "In this method it has few carriers, whose number rests on a slight overlap of the bands, so these figures are only rough.", "The remaining notes are on the crystal's structure and ground state.", "The ground state leaves out spin–orbit coupling, which is strong on Ru, and can change or remove the moments, and with them the order and any gap."]}, "run_times": {"this_property": ["r²SCAN single point with band energies, 5 runs (16 atoms, 7×7×7 k-mesh, spin-polarised): from 23 s (bands at 84 k-points) to 48 s (bands at 320 k-points) on 16 vCPUs (AMD EPYC), summing to 2.8 min.", "BoltzTraP2, band interpolation and Boltzmann transport, 3 runs (16 atoms, 6 bands): from 4 s (36 irreducible k-points) to 5 s (84 irreducible k-points) on 4 vCPUs (AMD EPYC), summing to 13 s.", "Together these used 46 vCPU-minutes."]}}